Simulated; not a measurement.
{"formula": "ZrNi5", "space_group": "F-43m", "property": "optical response and colour of a metal", "method": {"name": "r²SCAN", "program": "dft", "known_error": "In our tests on 21 metals, its reflectance near 633 nm missed the measured one by 4 percentage points in the median, but by 19 to 28 in copper, TiN and AuAl₂, and in an earlier test by 38 in VN."}, "notes": ["The spectrum is that of independent particles, without local fields or spin–orbit coupling. The free electrons' damping isn't calculated, but taken as 0.1 eV. The transitions between bands are smeared by 0.1 eV, and their lifetimes, which would smooth peaks and dips, are left out.", "A reflectance is a flat surface's at normal incidence, and the colour is that of its mirror reflection in daylight. They and ε are means over polarisations. The film is free-standing and has that mean ε, and the sunlight is AM1.5G. The sphere is far smaller than the wavelength, and a value for a range is a mean over photon energy.", "These are the figures of the magnetic order that is given, and can change much with that order. The plasma energy and colour can be far off if the moments are false.", "The lowest plasmon is taken as the first energy at which ε₁ rises through zero with an ε₂ under 2, or under 5 if that zero is sharp. The strongest peak of energy loss can lie far higher. Over 8 eV ε₁ often grazes zero, so the plasmon can be many eV wide, and another zero could have counted. Its energy hasn't been tested against measurement.", "The remaining notes are on the crystal's structure and ground state.", "r²SCAN can give a metal moments that are too large, or that the real one lacks, and can choose the wrong order."], "values": {"unscreened_plasma_energy_of_free_electrons_eV": 2.67, "lowest_plasmon_eV": 9.62, "interband_onset_eV": null, "reflectance_percent": {"450 nm": 52, "550 nm": 58, "633 nm": 66, "650 nm": 66}, "permittivity_at_633_nm": {"ε1": -11, "ε2": 25}, "interband_ε2": {"0.5 eV": 89, "0.75 eV": 82, "1 eV": 61, "1.25 eV": 48, "1.5 eV": 39, "2 eV": 23, "3 eV": 14, "5 eV": 9.0}, "plasmonic_quality_−ε1/ε2_at_633_nm": 0.43, "colour_CIELAB": {"L*": 82, "a*": 2, "b*": 7, "C*": 7}, "sunlight_absorbed_by_an_opaque_piece_percent": 36, "daylight_through_a_10_nm_film_percent": 22, "absorption_of_a_small_sphere_in_water_um2_per_um3": {"400 to 700 nm": 15, "700 to 1350 nm": 3.4}, "mean_interband_ε2_from_800_to_2500_nm": 63}, "structure": {"cell": {"a": 6.647}, "sites": [["Zr", "4a", 0, 0, 0], ["Ni", "4c", 0.25, 0.25, 0.25], ["Ni", "16e", 0.6235, 0.6235, 0.6235]], "relaxed_in": "r²SCAN", "starting_structure": "a calculated one from the Materials Project"}, "ground_state": {"method": "r²SCAN", "program": "dft", "energy_above_hull_meV_per_atom": 0, "magnetic_order": "ferromagnetic"}, "notes_on_the_results": {"notes": ["The mean ε₁ first rises through zero at 0.23 eV, but with an ε₂ of 168 that is too damped to count as a plasmon. The lowest zero that is sharp, or has little loss, is the plasmon at 9.62 eV.", "The mean ε₂ of the transitions between bands is already over 1 at 0.3 eV, the lowest energy that is looked at, so no onset is given. A clear window, in which it stays under 1 just above the plasmon, is looked for only where the plasmon lies under 5 eV.", "The absorption of a small sphere of it in water has no strong, clear peak between 0.5 and 5 eV, but rises to 59 μm² per μm³ by 5 eV. The sphere's plasmon needs ε₁ near −3.5 and a small ε₂."]}, "run_times": {"this_property": ["r²SCAN single point with independent-particle optics (6 atoms, 12×12×12 k-mesh, 55 empty bands, spin-polarised): 3.2 min on 4 vCPUs (AMD EPYC)."]}}